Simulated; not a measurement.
{"film": "amorphous In–Zn oxide (In:Zn = 1:2)", "defect": "one added H", "method": "Plane-wave PAW DFT in VASP 6.6.1, with the potentials In_d, Ga_d_GW, Zn, O and H, at 450 eV, in a periodic amorphous cell of about 72 metal atoms, made self-consistent at the one k-point (¼, ¼, ¼). Each run begins with a rough one in PBEsol, which in a charged cell gives a BRMIX warning, as it starts from neutral atoms. Every run is a single point at a structure that r²SCAN relaxed in our DFT code, in a cell that a learned potential had quenched. A defect's structure is a minimum from a search about one site. It needn't be the lowest there, nor its charge the stable one. The cell has one defect for about 100 O, and a uniform background cancels any charge. Its O are matched to the perfect film's by the least movement, which also names any vacant site, and a distance from the defect is from the nearest of that site and its H. r²SCAN and LAK are meta-GGAs, and HSE06 is a screened hybrid. A shift is a core electron's binding energy, as XPS sees it, less its element's mean in the perfect cell. An initial-state shift has no hole, and is that of the depth of r²SCAN's 1s level, for the metals too. A shift with the hole comes from the cost in total energy of taking an electron from one atom's O 1s, In 3d, Ga 2p or Zn 2p shell and out of the cell, while the valence electrons relax, without spin, and the atoms and the other core electrons are held. That cost less the 1s level's depth is set against its mean over eight O, or two atoms of that metal, drawn at random from the perfect cell, and the difference is added to the initial-state shift. A defect's cell is aligned with the perfect one on the levels of the half of the atoms that lie furthest from the defect. The atoms described are any hydroxyl's O, the nearest metal to any H on metal and, where electrons are trapped, the nearby metal or pair of metals whose spheres gain most s electrons in r²SCAN. Beside an H, those must also match the metals that hold the electrons in our DFT code. If that leaves no O or no metal, the most changed one is added, which is that within 4 Å whose 1s level the defect moves most, up or down. In, Ga and Zn count as bonded to O within 2.65, 2.35 and 2.5 Å, and to H within 2.45, 2.2 and 2.25, and H to O within 1.3.", "film's_making": "The film is modelled by 7 cubic, periodic and stoichiometric cells of 156 atoms, with no surface and no hydrogen of their own. A learned potential cooled each from a melt, at 10 K/ps from 1,900 to 700 K, at no pressure. 1 more of this film's cells was dropped for beginning to crystallise. r²SCAN relaxed the cells to zero pressure, though a cube keeps a shear stress of about 1 GPa, and aged them: it put a vacancy (neutral, and +2) or a proton at each O, or a hydride beside each metal atom, relaxed, undid that and relaxed again, and kept any form that was over 0.04 eV lower with no O–O or metal–metal bond. A wider search can still find lower ones. A sputtered or ALD film isn't made so, and its structure may differ.", "known_errors": "An initial-state shift can have the wrong sign beside a defect: in our first 450 or so defects, r²SCAN's hole added 0.4 to 1.0 eV at a hydroxyl, and took 0.3 to 1.0 eV from a metal with trapped electrons, 0.2 ± 0.1 from a hydride's metal and 0.1 ± 0.2 from an O beside a vacancy. Beside a charged defect that was alone, with no free carriers, the shifts would be roughly 0.2 eV higher for each positive charge and lower for each negative one, which can be 100% of them, and that isn't added. The few drawn atoms leave the zero of the shifts with a hole unsure by about 0.04 eV, or 8% of a shift of 0.5 eV. In five defects' cells, a cutoff of 600 eV or four k-points moved r²SCAN's shifts by at most 0.01 eV, or 2% of their mean size. Between gases, such shifts were within about 5% of those of PySCF with all electrons, though each metal had only two or three gases. No larger cell was tried, and no second code has repeated a film.", "lab_check": "Against hydroxyls' measured O 1s shifts in eight crystalline hydroxides and oxyhydroxides, r²SCAN's were 14% (0.16 eV) off on average, mostly too small, which passes our bar of 25%. LAK's and HSE06's were 12% off. In amorphous InGaZnO₄, ZnGa₂O₄ and ZnAl₂O₄, seven separations of O 1s from a metal's line, less the same in that metal's own oxide, were 92% (0.23 eV) off in r²SCAN, which misses that bar, though the sources themselves scatter by 0.1 to 0.3 eV. The shifts of metal–metal bonds in GaSe and InSe had the right sign and were 33% too small, but are too few for a test. No shift at a vacancy or a hydride was checked.", "series": "XPS shifts: added H atoms in amorphous In–Zn oxide (In:Zn = 1:2)", "cell": {"name": "cell 5, site 111", "atoms_with_no_defect": "In24 Zn48 O84", "side_Å": 12.48, "film's_density_g/cm³": 6.17}, "charge": "−1", "hydrogen_is": "H on metal", "atoms_within_4_Å_of_the_defect_or_described_below,_by_their_numbers_in_this_cell,_xyz_in_Å": "H 156: 0.00 0.00 0.00; In 8: -0.76 -1.57 -0.55; Zn 50: 0.85 0.20 1.65; Zn 68: -0.06 1.95 -0.76; O 82: -0.06 1.94 1.23; O 126: 1.11 -1.75 -1.48; O 114: 2.30 -0.89 0.94; O 113: -2.56 -0.62 0.16; O 129: -1.41 1.23 -2.03; O 111: -0.92 -0.68 2.54; O 101: 1.90 1.80 -1.05; In 9: 2.61 -0.22 -1.13; In 14: -2.09 1.00 1.69; O 136: -0.05 -3.12 0.64; Zn 70: -2.89 -0.04 -1.68; Zn 29: 2.05 -2.77 0.10; Zn 41: -0.29 -2.57 2.46; O 99: 1.44 0.80 3.42; O 141: -1.76 -2.88 -1.88; Zn 51: 1.11 -1.55 -3.37; O 91: -2.79 2.72 0.59; Zn 44: 1.10 3.42 1.69", "about_this_form": ["This form came from a search for H on metal, which usually isn't the lowest at this charge: in r²SCAN a hydroxyl beside a metal–metal bond is often lower."], "atoms": [{"line": "O 1s of atom 136", "is": "the most changed O within 4 Å", "neighbours_(and_how_many_O_each_metal_has)": "Zn at 1.92 Å (4 O), In at 2.08 Å (4 O), In at 2.15 Å (5 O), Zn at 2.19 Å (5 O)", "from_the_defect_Å": 3.19, "in_the_perfect_film": "Zn at 1.97 Å (4 O), In at 2.06 Å (4 O), Zn at 2.11 Å (4 O), In at 2.25 Å (5 O)", "moved_from_there_Å": 0.15, "initial-state_shift_in_r²SCAN_eV": -0.1, "of_which_the_change_from_the_perfect_film_eV": -0.51, "shift_with_the_hole_eV": {"r²SCAN": -0.02, "LAK": -0.04, "HSE06": 0.0}}, {"line": "In 3d of atom 8", "is": "the nearest metal to an H on metal", "neighbours": "O at 2.08, 2.10, 2.11 and 2.16 Å; H at 1.83 Å; nearest metal Zn at 2.85 Å", "from_the_defect_Å": 1.83, "in_the_perfect_film": "O at 2.01, 2.06, 2.06 and 2.08 Å; nearest metal Zn at 2.88 Å", "moved_from_there_Å": 0.14, "initial-state_shift_in_r²SCAN_eV": -0.17, "of_which_the_change_from_the_perfect_film_eV": -0.33, "shift_with_the_hole_eV": {"r²SCAN": -0.33, "LAK": -0.39, "HSE06": -0.32}}], "other_atoms_within_4_Å": {"columns": "the atom (and its neighbours), its distance from the defect in Å, its initial-state shift in r²SCAN, and the change in that from the perfect film, in eV", "rows": ["Zn 50 (4 O and 1 H, was 4 O) 1.87 -0.10 0.01", "Zn 68 (4 O and 1 H, was 4 O) 2.09 -0.05 0.07", "O 82 (InZn3) 2.30 -0.16 -0.13", "O 126 (In2Zn2, was In2Zn) 2.55 -0.47 -0.22", "O 114 (InZn3) 2.64 -0.29 -0.31", "O 113 (In2Zn2) 2.64 -0.12 -0.49", "O 129 (Zn4) 2.76 -0.23 0.03", "O 111 (InZn3) 2.78 0.09 -0.18", "O 101 (In2Zn2) 2.82 0.03 0.10", "In 9 (6 O) 2.86 -0.37 0.05", "In 14 (6 O) 2.87 0.12 0.10", "Zn 70 (4 O) 3.34 -0.02 -0.04", "Zn 29 (5 O, was 4 O) 3.44 -0.03 -0.40", "Zn 41 (4 O) 3.57 0.12 -0.14", "O 99 (InZn3) 3.79 -0.18 -0.06", "O 141 (InZn3) 3.86 -0.04 0.00", "Zn 51 (4 O) 3.88 0.00 -0.14", "O 91 (InZn3) 3.94 -0.28 0.04", "Zn 44 (4 O, was 5 O) 3.97 0.32 0.01"]}, "initial-state_shifts_in_r²SCAN_of_the_cell's_84_O": {"mean_change_from_the_perfect_film_of_the_11_within_4_Å_eV": -0.16, "greatest_eV": {"here": 0.8, "at_the_same_sites_in_the_perfect_film": 0.74}, "number_over_+0.8_eV": {"here": 0, "at_the_same_sites_in_the_perfect_film": 0}}, "rough_addition_to_the_shifts_beside_the_defect_if_it_were_alone,_with_no_background_or_free_carriers,_as_a_point_charge_in_the_film's_calculated_static_permittivity_eV": -0.19, "mean_seconds_for_one_hole_on_16_vCPUs,_with_the_last_two_starting_from_r²SCAN's_orbitals": {"the start in PBEsol": 175, "r²SCAN": 348, "LAK": 338, "HSE06": 1704}, "run_times": ["r²SCAN ground state, with core levels and field gradients, in VASP, 2 runs (156 to 157 atoms): 573 to 938 s each on 16 vCPUs (AMD EPYC).", "single points with a core hole in r²SCAN, then LAK, then HSE06, in VASP, 2 runs (157 atoms): 2,231 to 2,901 s each on 16 vCPUs (AMD EPYC, Intel Xeon).", "LAK ground state, with core levels and field gradients, in VASP (157 atoms): 513 s on 16 vCPUs (Intel Xeon).", "HSE06 ground state, with core levels and field gradients, in VASP (157 atoms): 2,304 s on 16 vCPUs (AMD EPYC)."]}